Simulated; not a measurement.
{"material": "amorphous Zn₃₀Sn₂₈In₂₄Ga₁₈ oxide", "nominal_atomic_percent": {"Ga": 7.23, "In": 9.64, "O": 59.84, "Sn": 11.24, "Zn": 12.05}, "how_its_cells_were_made": "The learned potential PET-MAD-S 1.6 cooled 6 melts of about 99 atoms (starting temperature 3400 to 3900 K) at 75 to 86 K/ps, with its pressure corrected to DFT's, to 45% of their starting temperature, and then to 300 K in a few ps. VASP, in r²SCAN+rVV10 without spin, then relaxed each glass's atoms and volume at 0 K. Springs kept the hot anions from pairing. So fast a quench leaves more disorder than a real glass has, and the composition may really crystallise or unmix.", "cells": 6, "density": {"method": "The volume that VASP's r²SCAN+rVV10 gave after the learned potential's quench.", "known_error": "It was 4% from the measured density (root mean square) in 45 oxide glasses and dense films.", "g_per_cm3": 6.32}, "thermal_conductivity": {"method": "Calculated by the harmonic theory of Allen and Feldman, in r²SCAN+rVV10 without spin, by our plane-wave PAW DFT code. That relaxed each cell's atoms again at its volume, to 0.003 eV/Å, and found its force constants by perturbation theory, at 500 eV and Γ. They were interpolated to 4×4×4 wavevectors, with the long-ranged forces of the Born charges. A mode's diffusivity sums its couplings to the others by the heat flux, and we gave that sum's delta function a Gaussian's standard deviation of 1 to 1.1 meV, which is four spacings of the lower half of the modes. The modes have Bose–Einstein statistics, and the structure is frozen at every temperature. Anharmonicity, the long free paths of sound waves, any electrons' heat and a film's interfaces are left out.", "known_error": "It usually reads low, and it failed its check on films. For about 55 bulk oxide glasses at room temperature, it gave a median 0.8 of the measured value, and 0.65 to 1.1 for eight in ten. About a quarter of those were measured as diffusivities, which we multiplied by our own heat capacities. For 19 oxide and nitride films the median was 0.8 too, but that range was 0.5 to 1.6, and it predicted the changes between one laboratory's films no better than assuming none. In–Zn and In–Ga–Zn oxides read 0.45 to 0.75, and no oxide of Hf or Zr could be checked. Other temperatures are nearly unchecked, and the cold values can be much lower still, as Si₃N₄'s was at 100 K.", "numerical_tests": "In tests on three to fourteen oxide cells each, other k-points, a higher cutoff or HSE06 moved the value at 300 K by under 2%. Twice the atoms moved Al₂O₃'s by 2%, and SiO₂'s by −1 ± 8%. VASP's force constants, with our own sum, agreed within 3% in two cells.", "cautions": ["Some of these results are doubtful; see the notes after them."], "at_300_k_w_per_m_k": 0.824, "its_standard_error_over_the_cells": 0.01, "by_cell_at_300_k_w_per_m_k": {"1": 0.779, "2": 0.841, "3": 0.799, "4": 0.833, "5": 0.87, "6": 0.819}, "thermal_diffusivity_at_300_k_mm2_per_s": 0.316, "by_temperature_w_per_m_k": {"100 K": 0.46, "150 K": 0.606, "200 K": 0.706, "250 K": 0.776, "300 K": 0.824, "400 K": 0.882, "500 K": 0.914, "600 K": 0.933}, "notes_on_the_results": {"cautions": ["In cells 1 and 5, the Bragg reflections are near or over our limit for a glass, so there may be some crystalline order.", "In cells 2 and 3, some interpolated modes away from Γ are imaginary, and are left out."]}}, "minimum_thermal_conductivity": {"method": "Cahill and Pohl's formula, for comparison, with the speeds of sound from Voigt's averages of VASP's r²SCAN+rVV10 elastic constants. For those a learned potential proposed how the ions follow a strain.", "known_error": "For about 75 oxides and nitrides, the value at 300 K was a median 1.0 times the measured one, and 0.7 to 1.6 for eight in ten. Such cells' Young's moduli average about a fifth under the measured ones, so the speeds are probably a tenth low.", "longitudinal_and_transverse_speeds_km_per_s": [5.09, 2.56], "at_300_k_w_per_m_k": 0.95, "at_high_temperature_w_per_m_k": 1.1}, "thermodynamics": {"method": "Our harmonic sums over the same r²SCAN+rVV10 modes of our DFT code, at constant volume.", "known_error": "They weren't checked against measurements. They leave out anharmonicity, expansion, the glass transition and the configurational entropy.", "heat_capacity_j_per_g_k": {"100 K": 0.183, "150 K": 0.266, "200 K": 0.331, "250 K": 0.378, "300 K": 0.412, "400 K": 0.456, "500 K": 0.48, "600 K": 0.495}, "vibrational_entropy_at_300_k_j_per_k_and_mole_of_atoms": 21.3, "zero_point_energy_mev_per_atom": 64.1}, "vibrations": {"method": "Our sums over the same harmonic r²SCAN+rVV10 modes and Allen–Feldman diffusivities of our DFT code, with the cells pooled. A participation ratio is 1 where all atoms share a mode's energy equally.", "known_error": "They weren't checked against measurements. In four cells of various glasses, VASP's wavenumbers agreed within about 5 cm⁻¹ (root mean square). So small a cell describes the lowest band poorly, and overstates a localised mode's participation ratio.", "columns": ["per cent of the modes", "their mean diffusivity in mm²/s", "per cent of the conductivity at 300 K", "their mean participation ratio at Γ", "per cent of the infrared intensity at Γ, by the Born charges of every cell"], "by_wavenumber_per_cm": {"0 to 50": [1.7, 0.894, 6.3, 0.18, 0.3], "50 to 100": [8.7, 0.47, 16.4, 0.27, 1.4], "100 to 150": [11.6, 0.411, 18.9, 0.32, 2.3], "150 to 200": [10.0, 0.377, 14.5, 0.38, 4.2], "200 to 250": [9.0, 0.305, 10.2, 0.39, 5.8], "250 to 300": [7.9, 0.228, 6.4, 0.38, 7.0], "300 to 350": [6.5, 0.2, 4.4, 0.32, 10.7], "350 to 400": [5.4, 0.217, 3.6, 0.26, 11.5], "400 to 450": [5.9, 0.256, 4.4, 0.25, 14.7], "450 to 500": [6.5, 0.252, 4.4, 0.26, 12.7], "500 to 550": [6.1, 0.238, 3.6, 0.26, 9.3], "550 to 600": [6.0, 0.226, 3.0, 0.24, 7.0], "600 to 650": [5.1, 0.196, 2.0, 0.21, 5.6], "650 to 700": [4.7, 0.141, 1.2, 0.14, 3.9], "700 to 750": [3.7, 0.098, 0.6, 0.1, 2.5], "750 to 800": [1.0, 0.024, 0.0, 0.03, 0.8], "800 to 850": [0.2, 0.013, 0.0, 0.02, 0.3]}}, "dielectric_response": {"method": "Perturbation theory in r²SCAN+rVV10 by our DFT code, on a shifted 2×2×2 mesh, with the ions' part from the harmonic modes at Γ. One soft mode can dominate that part in a cell, so these are medians over every cell.", "known_error": "These weren't themselves checked against measurements. In 356 oxide cells both constants were a median 2% above those of a method in VASP, whose static constant erred by about 25% against measured oxides. That one was 1.6 to 1.8 times too high for five of nine films with much La or Zr, and only 0.4 to 0.6 of the four highest measured constants, those of Nb₂O₅, SrTa₂O₆, LaLuO₃ and a bismuth borate.", "electronic_dielectric_constant": 4.25, "static_dielectric_constant": 16.4, "mean_born_charges_e": {"Ga": 3.02, "In": 3.3, "O": -2.08, "Sn": 3.98, "Zn": 2.21}}, "run_times": ["r²SCAN+rVV10 relaxation, perturbation theory with a field and Allen–Feldman sums in our DFT code, 6 runs (97 to 102 atoms): 569 to 730 s each on 16 vCPUs (AMD EPYC)."]}